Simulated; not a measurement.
{"material": "amorphous SiO₂/largely crystalline HfO₂ with an oxide layer of 50% Al and 50% Bi", "family": "dipole layers between amorphous silica and largely crystalline hafnia", "design": {"dopant": "Bi", "codopant": "Al", "share": 50}, "added_cations_1e14_per_cm2": {"Al": 3.63, "Bi": 3.63}, "method": "Learned potentials made this structure. NEP89 quenched the two films, and PET-MAD relaxed them, and then, with every mass set to 25 u, melted the middle of the stack at 5000 K, held it at 3200 K for 4.5 ps, cooled it to 1400 K in 9 ps and then to 100 K, and relaxed it. r²SCAN at 500 eV (PAW, Γ point, dipole correction) then relaxed it for up to 12 steps, towards 0.12 eV/Å. Atoms tagged 0 stayed where the potentials put them, and those tagged 2 moved as one body. The undoped stacks' and crystalline oxides' values were calculated beforehand in the DFT code, with the same PAW files. A threshold shift is the vacuum step of a blank, which is the same stack with a layer of HfO₂, less this stack's.", "check_against_measurements": "This method missed its check: for six elements, differences between mean shifts were 0.32 V off, where 0.25 was allowed and predicting no change gives 0.44. That supports a large change's direction, and not its size. The other quantities are unchecked. Measured with Al alone, in other stacks: +40 mV for each 10¹⁴/cm² (Suarez-Segovia et al., IEEE Electron Device Letters), and +0.12 V for 0.56 nm of its oxide (Zheng et al., IEEE Transactions on Electron Devices, 2022). No measured shift was compared for Bi.", "limits": "There is no silicon channel, gate metal or fixed charge, and the layer was put at the interface by hand. The potentials have no explicit long-range electrostatics. PET-MAD's energies favour large dipoles more than r²SCAN's do, so it probably exaggerates differences between layers. The slab's free faces can set its gap. The melt's height is fixed by an assumed volume for each oxide, which the added thickness mostly repeats.", "note": "This is one small glass. Its step scatters from glass to glass by 0.6 to 1.2 V, depending on the layer, so only the mean of many is a prediction. A state's shares are as the DFT code divides it among the atoms, and another division would give other shares.", "zero_of_the_shifts": "The blank only adds HfO₂ to HfO₂, which should shift nothing, yet its vacuum step lies 0.26 ± 0.05 V from that of the stack with no layer, for an unknown cause. So the zero of these shifts is unsure by about that much, and those from the blank were mostly more negative than the measured ones.", "threshold_shift_of_all_cells_V": {"mean": -0.333, "standard_error": 0.073, "cells": 126, "mean_from_the_stack_with_no_layer": -0.07}, "r2SCAN": {"vacuum_step_hafnia_less_silica_eV": -1.553, "slab_gap_eV": 3.23, "highest_filled_state_shares": {"O": 0.96, "Si": 0.0, "Hf": 0.04, "Al": 0.0, "Bi": 0.0}, "lowest_empty_state_shares": {"O": 0.42, "Si": 0.0, "Hf": 0.11, "Al": 0.01, "Bi": 0.45}, "threshold_shift_V": 0.214, "largest_force_left_eV_per_angstrom": 0.046, "dopants": {"Al": {"effective_coordination_number": 3.88, "oxygen_bond_angstrom": 1.757, "share_of_its_oxygens_on_Si": 0.62, "share_of_its_oxygens_on_Hf": 0.44}, "Bi": {"effective_coordination_number": 3.5, "oxygen_bond_angstrom": 2.218, "share_of_its_oxygens_on_Si": 0.33, "share_of_its_oxygens_on_Hf": 0.73}}, "Si_O_Si_bridges": 40, "oxygens_on_one_Si": 17, "O_O_bonds": 0}, "structure_from_the_learned_potentials": {"cell_angstrom": [10.5, 10.5, 30.0], "elements": "O Si O O O O Si O O O Si O O O Si O O Si O Si O Si O O O Si O Si Si O Si Si O O O O Si O O O O O Si O O O O O Si Si Si Si O O O O O O O O Si O O Si Si Si O O Si O Si O Hf O O O Hf Hf Hf O O O Hf Hf O O O Hf Hf O O Hf O O O O Hf O O Hf Hf Hf O O O O O O Hf O Hf O O O O O Hf O Hf Hf O Hf O Hf O O O O O O Hf O Hf O O O O O Hf Hf O O O O Al O O O O Bi O Bi Al Al O Bi O Bi O O O O O Al", "tags": "10101111011001011011101010001011110111000010000100101010010000010110110022222221112212211212111112211222112221112121212121212121221122121211121111111111111111111111", "positions_angstrom": [[5.003, 2.405, 13.146], [9.276, 6.598, 9.158], [2.16, 10.472, 11.361], [2.996, 5.014, 5.441], [0.001, 3.05, 13.511], [8.387, 6.302, 10.522], [7.76, 4.868, 14.677], [10.27, 6.603, 16.693], [1.563, 6.036, 7.172], [10.257, 4.506, 11.314], [2.993, 10.012, 16.988], [9.256, 2.443, 7.725], [2.486, 1.594, 9.165], [8.005, 8.804, 13.023], [8.118, 1.306, 7.614], [8.3, 10.397, 10.975], [5.951, 8.432, 14.871], [5.619, 5.34, 8.712], [4.435, 1.302, 10.84], [3.153, 0.528, 10.223], [6.579, 6.448, 12.646], [3.418, 9.474, 7.695], [2.693, 9.17, 15.56], [8.483, 7.932, 8.64], [6.034, 10.433, 12.294], [4.455, 5.193, 6.144], [5.246, 6.572, 5.782], [1.819, 4.564, 6.508], [5.578, 1.49, 11.974], [4.248, 5.209, 7.802], [1.402, 5.12, 14.67], [0.242, 3.152, 10.509], [0.955, 4.041, 15.851], [9.484, 2.15, 10.518], [0.328, 7.123, 9.104], [6.615, 8.261, 10.833], [7.247, 9.454, 11.771], [1.505, 2.684, 11.424], [0.644, 3.569, 9.013], [4.739, 2.2, 7.858], [10.146, 8.079, 6.73], [4.772, 8.794, 7.119], [9.838, 4.527, 12.844], [6.522, 4.073, 8.193], [7.016, 1.912, 6.58], [3.622, 9.763, 9.298], [6.17, 6.789, 8.24], [6.954, 2.183, 11.407], [5.922, 2.996, 7.102], [5.887, 7.631, 6.866], [8.033, 1.408, 10.489], [8.675, 8.676, 7.214], [2.369, 1.617, 13.77], [8.685, 10.321, 7.263], [1.492, 9.21, 17.515], [0.257, 4.085, 6.405], [2.465, 3.141, 7.03], [9.912, 1.343, 15.809], [2.119, 8.528, 7.548], [7.323, 1.287, 9.029], [10.026, 3.853, 7.859], [3.101, 0.407, 6.962], [5.366, 3.873, 5.842], [6.838, 6.644, 11.057], [0.922, 7.451, 7.611], [1.651, 2.82, 13.016], [3.907, 3.305, 15.713], [9.201, 5.213, 8.259], [5.638, 9.931, 15.417], [5.775, 5.592, 10.313], [3.167, 1.871, 7.71], [7.318, 8.254, 6.376], [9.682, 2.352, 23.029], [8.327, 9.356, 24.49], [3.076, 5.852, 24.5], [8.327, 5.851, 24.491], [9.695, 5.851, 23.023], [7.026, 4.099, 24.129], [9.695, 9.353, 23.021], [9.552, 5.846, 20.926], [9.193, 7.501, 18.792], [7.248, 9.088, 17.605], [1.78, 7.602, 24.13], [7.032, 7.602, 24.121], [4.173, 6.079, 20.822], [8.268, 0.616, 22.54], [5.877, 2.354, 24.558], [0.312, 8.832, 19.144], [8.17, 7.38, 20.525], [3.019, 4.094, 22.549], [1.603, 9.472, 20.508], [1.772, 0.604, 24.137], [9.279, 9.286, 20.801], [6.945, 0.367, 15.637], [9.445, 8.872, 16.057], [4.236, 9.405, 20.843], [5.471, 9.368, 18.798], [0.625, 2.352, 24.559], [5.548, 4.1, 22.745], [2.855, 0.647, 20.392], [5.416, 6.077, 19.21], [4.443, 5.852, 23.027], [0.299, 4.1, 22.747], [5.887, 5.857, 24.549], [3.484, 10.275, 18.648], [9.396, 2.319, 20.809], [3.031, 7.604, 22.545], [5.546, 0.606, 22.745], [4.43, 2.353, 23.036], [1.38, 7.036, 19.413], [3.431, 2.627, 17.677], [7.054, 5.647, 20.368], [5.888, 9.351, 24.551], [7.934, 6.487, 15.004], [5.558, 7.604, 22.733], [2.237, 2.141, 19.199], [7.025, 0.605, 24.128], [8.119, 1.577, 18.111], [4.442, 9.354, 23.029], [8.643, 0.15, 16.68], [3.068, 2.355, 24.518], [3.024, 7.727, 20.424], [8.269, 4.093, 22.541], [8.483, 4.161, 20.467], [0.635, 5.856, 24.554], [9.726, 10.409, 18.557], [3.076, 9.355, 24.501], [4.367, 1.985, 20.879], [0.299, 0.606, 22.746], [3.018, 0.616, 22.55], [0.906, 8.184, 15.616], [6.613, 6.198, 17.464], [1.774, 4.099, 24.136], [8.319, 2.354, 24.509], [4.194, 7.651, 18.714], [0.309, 7.603, 22.736], [6.286, 4.39, 15.048], [8.282, 7.604, 22.536], [8.582, 0.641, 20.061], [8.215, 7.419, 16.981], [6.414, 7.932, 19.825], [0.635, 9.349, 24.552], [6.568, 0.318, 19.918], [8.724, 3.945, 15.641], [7.098, 7.607, 13.837], [4.557, 0.291, 14.585], [2.826, 1.089, 16.555], [9.07, 4.396, 18.51], [8.285, 4.504, 13.176], [7.217, 3.343, 17.53], [0.897, 8.768, 13.752], [4.639, 5.376, 15.911], [10.144, 2.936, 15.352], [5.712, 1.874, 19.831], [4.335, 4.67, 17.98], [0.508, 5.323, 18.126], [0.089, 5.608, 13.789], [2.746, 9.555, 13.196], [4.767, 9.675, 16.833], [2.268, 4.246, 13.557], [6.835, 3.183, 19.804], [2.109, 6.401, 15.3], [5.182, 1.942, 18.152], [4.006, 1.962, 14.504]]}, "structure_after_r2SCAN": {"cell_angstrom": [10.5, 10.5, 30.0], "elements": "O Si O O O O Si O O O Si O O O Si O O Si O Si O Si O O O Si O Si Si O Si Si O O O O Si O O O O O Si O O O O O Si Si Si Si O O O O O O O O Si O O Si Si Si O O Si O Si O Hf O O O Hf Hf Hf O O O Hf Hf O O O Hf Hf O O Hf O O O O Hf O O Hf Hf Hf O O O O O O Hf O Hf O O O O O Hf O Hf Hf O Hf O Hf O O O O O O Hf O Hf O O O O O Hf Hf O O O O Al O O O O Bi O Bi Al Al O Bi O Bi O O O O O Al", "tags": "10101111011001011011101010001011110111000010000100101010010000010110110022222221112212211212111112211222112221112121212121212121221122121211121111111111111111111111", "positions_angstrom": [[5.003, 2.209, 13.219], [9.276, 6.598, 9.158], [2.191, 10.388, 11.372], [2.996, 5.014, 5.441], [0.003, 2.763, 13.551], [8.404, 6.261, 10.513], [7.758, 4.579, 14.758], [10.311, 6.191, 16.758], [1.563, 6.036, 7.172], [10.234, 4.34, 11.39], [3.048, 9.581, 17.11], [9.256, 2.443, 7.725], [2.486, 1.594, 9.165], [7.966, 8.672, 13.06], [8.118, 1.306, 7.614], [8.252, 10.286, 10.982], [5.963, 8.18, 14.897], [5.619, 5.34, 8.712], [4.43, 1.289, 10.849], [3.148, 0.511, 10.231], [6.664, 6.272, 12.646], [3.418, 9.474, 7.695], [2.758, 8.805, 15.647], [8.483, 7.932, 8.64], [5.988, 10.311, 12.294], [4.455, 5.193, 6.144], [5.246, 6.572, 5.782], [1.819, 4.564, 6.508], [5.578, 1.377, 11.988], [4.248, 5.209, 7.802], [1.422, 4.787, 14.76], [0.247, 3.051, 10.499], [0.975, 3.681, 15.911], [9.503, 2.02, 10.496], [0.328, 7.123, 9.104], [6.578, 8.151, 10.874], [7.217, 9.339, 11.806], [1.493, 2.537, 11.436], [0.644, 3.569, 9.013], [4.739, 2.2, 7.858], [10.146, 8.079, 6.73], [4.772, 8.794, 7.119], [9.84, 4.264, 12.926], [6.522, 4.073, 8.193], [7.016, 1.912, 6.58], [3.622, 9.763, 9.298], [6.17, 6.789, 8.24], [6.966, 2.066, 11.451], [5.922, 2.996, 7.102], [5.887, 7.631, 6.866], [8.03, 1.31, 10.496], [8.675, 8.676, 7.214], [2.384, 1.354, 13.806], [8.685, 10.321, 7.263], [1.558, 8.74, 17.625], [0.257, 4.085, 6.405], [2.465, 3.141, 7.03], [9.847, 1.056, 15.929], [2.119, 8.528, 7.548], [7.323, 1.287, 9.029], [10.026, 3.853, 7.859], [3.101, 0.407, 6.962], [5.366, 3.873, 5.842], [6.858, 6.544, 11.069], [0.922, 7.451, 7.611], [1.655, 2.56, 13.033], [3.917, 2.944, 15.867], [9.201, 5.213, 8.259], [5.653, 9.635, 15.531], [5.768, 5.542, 10.312], [3.167, 1.871, 7.71], [7.318, 8.254, 6.376], [9.732, 1.791, 23.166], [8.377, 8.795, 24.626], [3.126, 5.291, 24.636], [8.377, 5.29, 24.628], [9.745, 5.29, 23.159], [7.075, 3.538, 24.265], [9.744, 8.792, 23.157], [9.623, 5.285, 21.049], [9.277, 6.95, 18.904], [7.311, 8.62, 17.717], [1.83, 7.04, 24.266], [7.082, 7.041, 24.257], [4.239, 5.548, 20.952], [8.318, 0.055, 22.676], [5.927, 1.793, 24.694], [0.386, 8.327, 19.249], [8.256, 6.844, 20.653], [3.068, 3.533, 22.685], [1.663, 8.952, 20.621], [1.822, 0.043, 24.273], [9.35, 8.734, 20.927], [6.981, 0.023, 15.834], [9.506, 8.477, 16.157], [4.294, 8.851, 20.98], [5.533, 8.852, 18.909], [0.674, 1.791, 24.695], [5.597, 3.538, 22.881], [2.926, 0.122, 20.53], [5.509, 5.558, 19.379], [4.492, 5.291, 23.163], [0.349, 3.538, 22.883], [5.937, 5.296, 24.686], [3.556, 9.752, 18.792], [9.409, 1.765, 20.952], [3.081, 7.043, 22.682], [5.596, 0.045, 22.881], [4.48, 1.792, 23.172], [1.458, 6.538, 19.505], [3.465, 2.187, 17.833], [7.126, 5.134, 20.553], [5.938, 8.79, 24.687], [7.916, 6.208, 15.057], [5.607, 7.043, 22.869], [2.315, 1.636, 19.372], [7.075, 0.044, 24.264], [8.163, 1.089, 18.299], [4.492, 8.793, 23.165], [8.703, -0.262, 16.811], [3.118, 1.794, 24.654], [3.093, 7.2, 20.554], [8.319, 3.532, 22.677], [8.529, 3.619, 20.6], [0.685, 5.294, 24.69], [9.769, 9.888, 18.681], [3.126, 8.794, 24.637], [4.455, 1.438, 21.023], [0.348, 0.045, 22.882], [3.067, 0.055, 22.686], [0.985, 7.825, 15.677], [6.695, 5.712, 17.584], [1.824, 3.538, 24.272], [8.369, 1.793, 24.645], [4.283, 7.129, 18.847], [0.359, 7.042, 22.873], [6.288, 4.079, 15.116], [8.332, 7.043, 22.672], [8.619, 0.089, 20.2], [8.284, 6.985, 17.073], [6.515, 7.424, 19.941], [0.684, 8.788, 24.688], [6.604, -0.182, 20.034], [8.746, 3.673, 15.711], [7.137, 7.4, 13.875], [4.601, 0.069, 14.74], [2.81, 0.664, 16.757], [9.089, 3.869, 18.628], [8.287, 4.231, 13.255], [7.287, 2.846, 17.627], [0.935, 8.529, 13.842], [4.691, 5.008, 16.11], [10.132, 2.624, 15.403], [5.764, 1.384, 19.928], [4.41, 4.202, 18.154], [0.49, 4.904, 18.226], [0.108, 5.31, 13.9], [2.712, 9.434, 13.228], [4.818, 9.274, 16.945], [2.287, 3.952, 13.626], [6.845, 2.734, 19.878], [2.15, 6.051, 15.394], [5.207, 1.469, 18.266], [4.044, 1.718, 14.567]]}, "run_times": ["melt and quench of 2 cells with the learned potential PET-MAD, 64 runs (164 atoms): 3,528 to 5,524 s each on 4 vCPUs (AMD EPYC).", "r²SCAN relaxation, 128 runs (164 atoms): 132 to 892 s each on 16 vCPUs (AMD EPYC, Intel Xeon).", "HSE06 single point, 4 runs (164 atoms): 434 to 742 s each on 16 vCPUs (AMD EPYC, Intel Xeon)."]}